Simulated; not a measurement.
{"formula": "SrLaN4", "space_group": "C2", "property": "orbital make-up of the electronic states", "method": {"name": "r²SCAN, with Löwdin's projections of the states", "program": "our DFT code", "known_error": "In our tests on 61 crystals, our DFT code and VASP agreed within 0.05 eV on a centre and 1 point on a share nine times in ten, but another choice of orbitals often changes a share by 10 to 60% of itself, and typically moves a centre by 0.1 eV, or by 0.3 for an early metal's d and 0.7 for a metal's p."}, "notes": ["Our DFT code projects the states on free atoms' orbitals, made orthogonal by Löwdin's method, and our own script averages over energy, so counts and shares are approximate.", "A shell's centre is the mean energy of the middle 80% of its filled states, over all its element's atoms, and its marks are the means around their 10% and 90% points. Its count includes its share of the bonds, so a formally empty shell has one too.", "What a shell has below the lowest energy that is counted, as in the 2s bands of N, O and F, is left out, so its count can be short.", "Energies are from the Fermi level, and states are counted down to −12 eV. A shell may have gaps between its marks, so its centre is a mean and needn't be a level. Weight in a distant band can pull a mark far out, and the centre too.", "Densities of states are of both spins, and are converged to about 5%, except beside narrow peaks and in dips. Those at the Fermi level are averaged over about 0.1 eV, so beside a steep edge they take in its tail.", "The rest of the states lies in shells that aren't named, such as most elements' outer s, or in no orbital, as between the atoms. Most metals' empty p shells aren't projected on, so their neighbours' counts and shares take in part of that weight.", "The empty d shell of Sr is projected on for the shares, and not for the counts.", "The d shells of Sr and La are wide enough to take in part of the neighbours' states, so their weight in the filled states and at the Fermi level can be too high.", "The f shell of La is empty in the free atom, so its count is mixed in from other states, and its weight in the filled states and at the Fermi level depends much on the projection."], "structure": {"cell": {"a": 6.653, "b": 4.142, "c": 6.72, "beta": 104.31}, "sites": [["Sr", "2a", 0, 0, 0], ["La", "2b", 0, 0.405, 0.5], ["N", "4c", 0.197, 0.8347, 0.6942], ["N", "4c", 0.2011, 0.5643, 0.2063]], "relaxed_in": "r²SCAN", "starting_structure": "a calculated one from the Open Quantum Materials Database"}, "values": {"filled_shells": {"La 5d": {"electrons_per_atom": 1.8, "centre_eV": -3.72, "lower_mark_eV": -9.5, "upper_mark_eV": -0.6}, "La 4f": {"electrons_per_atom": 0.3, "centre_eV": -2.09, "lower_mark_eV": -7.8, "upper_mark_eV": -0.1}, "N 2p": {"electrons_per_atom": 3.6, "centre_eV": -5.75, "lower_mark_eV": -8.5, "upper_mark_eV": -0.8}}, "states_at_the_fermi_level_per_eV_per_atom": 0.48, "mean_states_per_eV_per_atom_in_ranges_from_the_fermi_level": {"−1.5 to 0 eV": 0.4, "−0.3 to 0 eV": 0.47, "0 to 0.3 eV": 0.52, "0 to 1.5 eV": 0.33}, "shares_at_the_fermi_level_percent": {"N 2p": 75, "La 4f": 8, "La 5d": 8, "Sr 4d": 5, "the rest": 4}, "states_at_the_fermi_level_per_eV_per_atom_of_its_element": {"Sr 4d": 0.15, "La 5d": 0.22, "La 4f": 0.23, "N 2p": 0.55}}, "ground_state": {"method": "r²SCAN", "program": "our DFT code", "energy_above_hull_meV_per_atom": 23, "magnetic_order": "none"}, "notes_on_the_results": {"notes": ["Within 1.5 eV of the Fermi level the density of states, per eV and atom and averaged over about 0.1 eV, is highest (0.59) at +0.65 eV. It stays above half of that from −1.23 to +0.83 eV. Unaveraged, it is under 0.002, as in a gap or a very light band, from about +1.32 to +1.52 eV."]}, "run_times": {"this_property": ["Our DFT code, r²SCAN single point with density of states, 2 runs (6 atoms, 600 k-points, 3,610-point k-mesh for the density of states): 28 to 33 s each on 16 vCPUs (AMD EPYC).", "Of these, the runs added for the analysis of the shells (methods run: r²SCAN) used 8.8 vCPU-minutes.", "Of these, the runs added for the analysis of the Fermi level (methods run: r²SCAN) used 7.5 vCPU-minutes.", "A calculation may also rest on runs that weren't added for it."]}}